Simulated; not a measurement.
{"material": "amorphous SiO₂/largely crystalline HfO₂ with an oxide layer of V, at 3.6×10¹⁴ cations/cm²", "family": "thinner and thicker dipole layers between amorphous silica and largely crystalline hafnia", "design": {"dopant": "V", "codopant": null, "share": 50, "cations": 4}, "added_cations_1e14_per_cm2": {"V": 3.63}, "method": "Learned potentials made this structure. NEP89 quenched the two films, and PET-MAD relaxed them, and then, with every mass set to 25 u, melted the middle of the stack at 5000 K, held it at 3200 K for 4.5 ps, cooled it to 1400 K in 9 ps and then to 100 K, and relaxed it. r²SCAN at 500 eV (PAW, Γ point, dipole correction) then relaxed it for up to 12 steps, towards 0.12 eV/Å. Atoms tagged 0 stayed where the potentials put them, and those tagged 2 moved as one body. The undoped stacks' and crystalline oxides' values were calculated beforehand in the DFT code, with the same PAW files. A threshold shift is the vacuum step of a blank, which is the same stack with a layer of HfO₂, less this stack's. The blank's layer has as many cations as this one. What HSE06 adds to the blank is taken from a blank with eight. No cell was tested for whether bonds still join the silica to the hafnia.", "check_against_measurements": "At this dose the method failed its check. With La, Al and Y, mean shifts from the blank were 0.165 V off, where predicting no shift gives 0.166, though the three came out in the measured order. From the stack with no layer, which wasn't the check's zero, they were 0.05 V off. The measured values were interpolated or scaled from other doses, and the other elements and quantities are unchecked at this one. No measured shift was compared for V.", "limits": "There is no silicon channel, gate metal or fixed charge, and the layer was put at the interface by hand. The potentials have no explicit long-range electrostatics. PET-MAD's energies favour large dipoles more than r²SCAN's do, so it probably exaggerates differences between layers. The slab's free faces can set its gap. The melt's height is fixed by an assumed volume for each oxide, which the added thickness mostly repeats.", "note": "This is one small glass. Its step scatters from glass to glass by 0.6 to 1.2 V, depending on the layer, so only the mean of many is a prediction. A state's shares are as the DFT code divides it among the atoms, and another division would give other shares.", "zero_of_the_shifts": "The blank only adds HfO₂ to HfO₂, which should shift nothing, yet its vacuum step lies 0.21 ± 0.05 V from that of the stack with no layer, for an unknown cause. So the zero of these shifts is unsure by about that much, and those from the blank were mostly more negative than the measured ones. This layer's mean shift is negative from the blank and positive from the stack with no layer, so the calculation doesn't show which way it moves a threshold.", "threshold_shift_of_all_cells_V": {"mean": -0.183, "standard_error": 0.064, "cells": 127, "mean_from_the_stack_with_no_layer": 0.032}, "r2SCAN": {"vacuum_step_hafnia_less_silica_eV": -1.06, "slab_gap_eV": 1.784, "highest_filled_state_shares": {"O": 0.95, "Si": 0.0, "Hf": 0.05, "V": 0.0}, "lowest_empty_state_shares": {"O": 0.24, "Si": 0.0, "Hf": 0.03, "V": 0.73}, "threshold_shift_V": -0.819, "largest_force_left_eV_per_angstrom": 0.099, "dopants": {"V": {"effective_coordination_number": 3.92, "oxygen_bond_angstrom": 1.728, "share_of_its_oxygens_on_Si": 0.25, "share_of_its_oxygens_on_Hf": 0.62}}, "Si_O_Si_bridges": 43, "oxygens_on_one_Si": 10, "O_O_bonds": 0}, "structure_from_the_learned_potentials": {"cell_angstrom": [10.5, 10.5, 28.0], "elements": "O Si Si O O Si Si O O Si O O O O O O Si Si O O O O O Si O O O O O Si O O Si Si Si O O O O O Si O Si O O Si O Si O O O O O O Si Si Si O Si O Si O O O O O Si Si Si O O O O O Hf O O O O O Hf O Hf O Hf O O O O Hf O O O O O Hf O Hf Hf O Hf O O Hf Hf O O O O Hf O O Hf O O Hf Hf O Hf Hf O Hf Hf O O O Hf O O O O Hf O Hf O O Hf Hf O O O O O O V O O O V O O V O O V O O O", "tags": "10001001011011011111001100001111101001110010110010011001110010110010011122221221212122121122222112222121121211221221121211111121211221122211111111111111111111", "positions_angstrom": [[0.961, 3.694, 10.481], [0.858, 0.258, 6.397], [0.683, 7.931, 6.049], [0.767, 7.976, 7.68], [6.919, 10.098, 11.703], [5.648, 7.048, 6.304], [1.409, 3.101, 6.462], [4.686, 5.816, 12.412], [6.904, 7.275, 5.252], [3.346, 0.989, 11.328], [0.801, 8.226, 11.81], [8.52, 2.298, 7.925], [3.775, 1.972, 12.567], [4.671, 0.388, 10.653], [2.857, 6.079, 7.769], [2.38, 10.351, 11.92], [3.876, 6.62, 11.281], [6.226, 0.157, 10.375], [8.723, 7.879, 11.089], [2.189, 8.85, 9.713], [10.346, 3.455, 6.204], [1.143, 9.414, 5.515], [1.188, 9.626, 14.722], [9.913, 8.953, 11.315], [4.306, 6.373, 5.648], [8.108, 4.556, 6.703], [7.948, 8.412, 7.336], [8.141, 2.042, 5.452], [9.612, 10.042, 12.454], [7.831, 2.714, 9.353], [9.694, 5.5, 11.157], [2.484, 6.039, 10.607], [6.235, 6.208, 12.75], [8.178, 8.204, 5.716], [6.466, 9.393, 13.06], [1.36, 10.481, 7.92], [1.685, 6.778, 5.521], [2.554, 1.726, 10.171], [6.369, 9.456, 9.317], [3.548, 8.088, 11.84], [8.206, 0.493, 6.005], [6.148, 6.028, 7.452], [10.09, 3.952, 11.274], [6.993, 0.261, 7.1], [4.321, 4.476, 15.376], [2.215, 8.848, 11.338], [1.627, 2.932, 8.049], [8.802, 3.104, 6.528], [10.173, 9.51, 9.781], [5.395, 8.51, 7.033], [6.852, 3.969, 8.954], [8.91, 3.082, 10.529], [4.666, 6.472, 9.819], [9.749, 0.4, 6.519], [2.838, 5.842, 6.175], [2.134, 3.122, 9.543], [8.434, 6.358, 10.632], [7.101, 5.908, 11.418], [6.639, 9.308, 7.769], [1.596, 1.596, 5.829], [2.981, 4.351, 16.269], [2.412, 4.269, 5.889], [6.238, 7.813, 13.029], [6.937, 1.504, 9.898], [9.667, 7.594, 5.526], [8.064, 9.692, 5.01], [3.362, 5.658, 9.236], [0.899, 9.18, 8.77], [7.376, 5.182, 8.02], [8.285, 6.103, 9.025], [10.339, 3.713, 12.897], [3.455, 4.049, 9.369], [4.528, 6.553, 21.178], [4.198, 8.303, 22.989], [3.049, 10.053, 22.563], [7.007, 4.803, 22.943], [7.559, 9.723, 14.182], [9.451, 8.306, 22.986], [7.05, 10.056, 20.983], [9.312, 4.037, 15.548], [0.386, 1.303, 21.457], [9.275, 8.49, 15.613], [5.642, 4.802, 21.465], [5.97, 10.405, 17.12], [3.052, 3.053, 22.561], [1.755, 4.808, 22.939], [5.949, 4.844, 19.261], [7.055, 6.547, 20.981], [2.9, 5.565, 17.312], [9.776, 1.142, 17.626], [4.526, 3.053, 21.17], [4.524, 10.056, 21.179], [9.777, 6.557, 21.173], [1.753, 1.303, 22.929], [9.45, 4.808, 22.99], [6.885, 10.213, 18.953], [3.043, 1.18, 18.96], [8.306, 6.554, 22.566], [5.64, 1.305, 21.468], [9.448, 1.299, 22.985], [8.304, 3.054, 22.571], [0.392, 9.999, 17.512], [1.8, 3.057, 20.977], [1.691, 2.878, 18.813], [6.195, 4.056, 15.377], [7.056, 3.054, 20.985], [8.753, 0.586, 15.976], [9.776, 3.057, 21.181], [7.234, 5.03, 16.859], [2.016, 9.86, 18.844], [9.77, 10.053, 21.168], [7.009, 8.303, 22.935], [9.992, 8.037, 17.462], [1.8, 10.05, 20.976], [1.804, 6.553, 20.977], [6.933, 3.103, 18.78], [6.607, 6.665, 18.47], [4.195, 1.308, 22.989], [7.323, 9.199, 16.13], [3.052, 6.552, 22.564], [1.114, 4.771, 19.339], [4.378, 1.293, 17.429], [1.959, 6.62, 18.736], [3.093, 8.211, 19.102], [0.49, 8.132, 19.296], [0.517, 1.268, 19.392], [0.391, 4.807, 21.462], [6.009, 8.373, 19.349], [1.757, 8.305, 22.933], [3.149, 3.052, 17.29], [8.341, 9.273, 17.966], [8.304, 10.053, 22.565], [7.006, 1.308, 22.944], [9.8, 10.196, 14.447], [8.16, 1.377, 18.806], [4.197, 4.799, 22.984], [0.39, 8.307, 21.458], [5.638, 8.304, 21.465], [5.947, 2.73, 17.052], [5.672, 1.416, 19.287], [10.478, 5.941, 17.111], [8.559, 6.621, 18.238], [0.136, 1.742, 14.575], [3.111, 10.141, 16.995], [0.166, 3.394, 14.62], [5.133, 10.219, 13.586], [6.407, 7.581, 16.704], [1.548, 7.836, 16.929], [9.043, 5.003, 17.207], [3.5, 8.212, 15.025], [6.756, 5.34, 13.981], [4.782, 1.401, 13.9], [0.457, 2.657, 17.255], [1.695, 4.087, 15.219], [2.368, 8.966, 15.824], [6.138, 2.389, 14.115], [3.975, 1.459, 15.327], [8.883, 3.89, 18.462]]}, "structure_after_r2SCAN": {"cell_angstrom": [10.5, 10.5, 28.0], "elements": "O Si Si O O Si Si O O Si O O O O O O Si Si O O O O O Si O O O O O Si O O Si Si Si O O O O O Si O Si O O Si O Si O O O O O O Si Si Si O Si O Si O O O O O Si Si Si O O O O O Hf O O O O O Hf O Hf O Hf O O O O Hf O O O O O Hf O Hf Hf O Hf O O Hf Hf O O O O Hf O O Hf O O Hf Hf O Hf Hf O Hf Hf O O O Hf O O O O Hf O Hf O O Hf Hf O O O O O O V O O O V O O V O O V O O O", "tags": "10001001011011011111001100001111101001110010110010011001110010110010011122221221212122121122222112222121121211221221121211111121211221122211111111111111111111", "positions_angstrom": [[1.002, 3.62, 10.518], [0.858, 0.258, 6.397], [0.683, 7.931, 6.049], [0.767, 7.976, 7.68], [6.921, 10.046, 11.704], [5.648, 7.048, 6.304], [1.409, 3.101, 6.462], [4.662, 5.692, 12.351], [6.904, 7.275, 5.252], [3.358, 0.931, 11.303], [0.787, 8.171, 11.786], [8.52, 2.298, 7.925], [3.798, 1.878, 12.566], [4.678, 0.311, 10.638], [2.857, 6.079, 7.769], [2.368, 10.311, 11.894], [3.857, 6.57, 11.276], [6.243, 0.131, 10.38], [8.712, 7.809, 11.094], [2.185, 8.825, 9.708], [10.346, 3.455, 6.204], [1.143, 9.414, 5.515], [1.129, 9.43, 14.705], [9.898, 8.89, 11.297], [4.306, 6.373, 5.648], [8.108, 4.556, 6.703], [7.948, 8.412, 7.336], [8.141, 2.042, 5.452], [9.584, 9.964, 12.442], [7.826, 2.707, 9.353], [9.753, 5.456, 11.12], [2.47, 6.004, 10.583], [6.212, 6.052, 12.72], [8.178, 8.204, 5.716], [6.446, 9.251, 13.005], [1.36, 10.481, 7.92], [1.685, 6.778, 5.521], [2.613, 1.69, 10.13], [6.409, 9.438, 9.319], [3.516, 8.024, 11.856], [8.206, 0.493, 6.005], [6.148, 6.028, 7.452], [10.11, 3.899, 11.268], [6.993, 0.261, 7.1], [4.24, 4.251, 15.378], [2.2, 8.802, 11.331], [1.627, 2.932, 8.049], [8.802, 3.104, 6.528], [10.163, 9.479, 9.778], [5.395, 8.51, 7.033], [6.852, 3.969, 8.954], [8.924, 3.058, 10.511], [4.655, 6.464, 9.815], [9.749, 0.4, 6.519], [2.838, 5.842, 6.175], [2.16, 3.091, 9.537], [8.455, 6.283, 10.639], [7.156, 5.749, 11.438], [6.639, 9.308, 7.769], [1.596, 1.596, 5.829], [2.897, 4.118, 16.267], [2.412, 4.269, 5.889], [6.206, 7.675, 12.916], [6.935, 1.495, 9.915], [9.667, 7.594, 5.526], [8.064, 9.692, 5.01], [3.362, 5.638, 9.224], [0.899, 9.18, 8.77], [7.376, 5.182, 8.02], [8.293, 6.081, 9.027], [10.286, 3.624, 12.889], [3.472, 4.031, 9.352], [4.38, 6.278, 21.16], [4.05, 8.028, 22.971], [2.902, 9.778, 22.545], [6.859, 4.528, 22.925], [7.535, 9.501, 14.146], [9.303, 8.031, 22.968], [6.902, 9.782, 20.965], [9.224, 3.825, 15.538], [0.238, 1.028, 21.438], [9.204, 8.278, 15.59], [5.495, 4.527, 21.446], [5.878, 10.164, 17.092], [2.905, 2.778, 22.542], [1.607, 4.534, 22.921], [5.832, 4.585, 19.232], [6.908, 6.272, 20.963], [2.801, 5.322, 17.318], [9.665, 0.874, 17.646], [4.378, 2.778, 21.152], [4.376, 9.781, 21.16], [9.629, 6.282, 21.155], [1.606, 1.028, 22.911], [9.302, 4.534, 22.971], [6.767, 9.954, 18.93], [2.925, 0.925, 18.938], [8.158, 6.278, 22.548], [5.493, 1.03, 21.45], [9.3, 1.024, 22.966], [8.156, 2.779, 22.553], [0.314, 9.749, 17.485], [1.652, 2.782, 20.959], [1.565, 2.616, 18.787], [6.118, 3.856, 15.366], [6.908, 2.779, 20.967], [8.686, 0.378, 15.952], [9.628, 2.782, 21.163], [7.158, 4.816, 16.834], [1.91, 9.596, 18.835], [9.622, 9.778, 21.15], [6.861, 8.028, 22.917], [9.886, 7.807, 17.429], [1.652, 9.775, 20.958], [1.657, 6.278, 20.958], [6.809, 2.838, 18.78], [6.49, 6.411, 18.446], [4.047, 1.033, 22.971], [7.234, 8.978, 16.093], [2.904, 6.277, 22.546], [0.977, 4.498, 19.316], [4.276, 1.048, 17.415], [1.822, 6.352, 18.736], [2.964, 7.942, 19.11], [0.366, 7.873, 19.27], [0.396, 1.002, 19.378], [0.243, 4.532, 21.444], [5.896, 8.11, 19.321], [1.609, 8.03, 22.915], [3.033, 2.807, 17.27], [8.252, 9.06, 17.937], [8.156, 9.778, 22.547], [6.859, 1.032, 22.926], [9.738, 10.009, 14.439], [8.03, 1.128, 18.789], [4.049, 4.524, 22.966], [0.242, 8.032, 21.44], [5.491, 8.03, 21.446], [5.834, 2.512, 17.038], [5.541, 1.149, 19.261], [10.38, 5.707, 17.123], [8.452, 6.389, 18.234], [0.051, 1.576, 14.519], [3.035, 9.868, 16.991], [0.078, 3.223, 14.603], [5.115, 10.059, 13.559], [6.344, 7.357, 16.68], [1.453, 7.587, 16.898], [8.946, 4.768, 17.222], [3.429, 7.995, 15.004], [6.649, 5.184, 13.986], [4.75, 1.231, 13.901], [0.323, 2.398, 17.247], [1.607, 3.884, 15.218], [2.28, 8.724, 15.811], [6.13, 2.18, 14.144], [3.905, 1.229, 15.31], [8.763, 3.658, 18.471]]}, "run_times": ["melt and quench of 2 cells with the learned potential PET-MAD, 64 runs (158 atoms): 4,164 to 5,514 s each on 4 vCPUs (AMD EPYC).", "r²SCAN relaxation, 128 runs (158 atoms): 107 to 878 s each on 16 vCPUs (AMD EPYC, Intel Xeon).", "HSE06 single point, 4 runs (158 atoms): 490 to 1,251 s each on 16 vCPUs (AMD EPYC, Intel Xeon)."]}